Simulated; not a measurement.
{"material": "amorphous C₉₂H₈ at 3.156 g/cm³", "family": "covalent amorphous films", "design": {"base": "C", "second": "H", "second_percent": 8, "third": null, "third_percent": 0, "fourth": null, "fourth_percent": 0, "packing": 95}, "nominal_atomic_percent": {"C": 92.0, "H": 8.0}, "method": "One cell of this glass, which learned potentials quenched from the melt and DFT then relaxed. One cell's values scatter about the glass's. Springs hindered gas molecules from forming while it was hot, and where there is Si they also hinder any O from bonding to C or H. The density is an input. So fast a quench leaves far more dangling bonds than a real film has, and the composition may really crystallise or unmix. VASP then calculated the cells in r²SCAN+rVV10 at one k-point, without spin. A cell counts as relaxed if no force is over 0.15 eV/Å. A learned potential proposes how the ions follow a strain or a field, and directions in which it slides are pinned. That can leave one cell's modulus a fifth too high. The moduli are Voigt's averages, an upper bound. Neighbours are counted within 0.4 Å of the sum of their covalent radii but not across four-membered rings, and their means are over the atoms other than hydrogen. The mean bond length averages each kind of bond's median, and leaves out bonds to hydrogen. The formation energy is from the elements' crystals and molecules, whose runs had their own cutoff and k-meshes, with no correction. The electrons' responses are plain r²SCAN's. The spectrum is of independent electrons on a finer mesh, with the empty bands raised by HSE06's shift. The index is at 633 nm, from ε∞ in a finite field, with that spectrum's dispersion. A defect's absorption can pull a cell's index below √ε∞.", "check_against_measurements": {"summary": "Against measurements on deposited films, at their measured densities, this method's mean error, and its root-mean-square error in a change, were: Young's modulus 15% high and 31% (9 cases, and 4 with no value); index 31% high and 76% (10 cases, and 7 with no value); dielectric constant κ 4% low and 23% (13 cases, and 1 with no value). Over amorphous materials of all sorts, they were 1% high and 2% for 50 bond lengths, and 1% high and 13% for 53 coordination numbers. The index did no better than predicting no change. No formation energy or thermal conductivity was compared.", "properties": {"Young's modulus": {"bar": "missed, with an error in a change of 31%, against a bar of 22% and 143% for predicting no change", "least_change_taken_as_resolved": "37%"}, "dielectric constant κ": {"bar": "missed, with an error in a change of 23%, against a bar of 15% and 40% for predicting no change", "least_change_taken_as_resolved": "27%"}, "mean bond length": {"bar": "missed, with an error in a change of 2.7% among films, against a bar of 2% and 22% for predicting no change", "least_change_taken_as_resolved": "4%"}, "mean coordination number": {"bar": "missed, with an error in a change of 13% (15% among films), against a bar of 10% and 69% for predicting no change", "least_change_taken_as_resolved": "17%"}}, "failed": {"refractive index": "an error in a change of 76%, against a bar of 3.5% and 18% for predicting no change"}}, "atoms_in_the_cell": {"C": 95, "H": 8}, "density_g_per_cm3": 3.156, "youngs_modulus_gpa": 781.302, "mean_coordination": 3.811, "mean_bond_length_angstrom": 1.528, "formation_energy_ev_per_atom": 0.562, "pressure_gpa": 11.551, "bulk_modulus_gpa": 371.173, "shear_modulus_gpa": 339.94, "hse06_gap_between_levels_at_gamma_ev": 0.43, "failures": ["It gave no response to a field. Its gap in r²SCAN is under 0.25 eV, which is too narrow for a finite field."], "structure_from_the_learned_potential": {"cubic_cell_side_angstrom": 8.456, "positions_angstrom": {"C": [[5.538, 7.997, 0.46], [7.537, 0.395, 2.551], [0.742, 3.054, 5.763], [4.104, 5.715, 5.405], [2.581, 1.477, 6.663], [3.473, 4.465, 7.542], [7.895, 5.029, 1.541], [5.347, 1.124, 2.506], [1.467, 4.473, 5.77], [5.403, 2.955, 4.236], [1.307, 1.289, 0.353], [6.169, 1.432, 7.518], [4.188, 0.045, 0.993], [1.643, 1.703, 1.832], [3.745, 6.823, 7.759], [3.122, 7.972, 0.242], [0.948, 4.164, 1.594], [3.103, 2.246, 2.07], [1.641, 5.248, 3.521], [1.298, 5.239, 7.941], [1.48, 3.961, 0.262], [6.952, 4.406, 2.557], [8.354, 7.919, 7.588], [2.559, 0.527, 5.442], [6.334, 0.733, 0.176], [2.232, 4.256, 4.538], [4.282, 8.002, 4.116], [3.314, 3.536, 2.544], [6.187, 6.342, 4.046], [4.527, 4.093, 3.555], [5.945, 7.139, 6.473], [8.291, 7.581, 5.029], [3.677, 4.678, 4.617], [7.78, 6.673, 3.85], [3.938, 6.488, 2.31], [6.763, 3.728, 4.946], [3.888, 0.648, 4.819], [8.284, 7.466, 2.57], [6.49, 3.113, 1.947], [7.679, 2.47, 1.23], [5.282, 6.938, 7.869], [1.395, 7.621, 2.542], [7.494, 0.995, 1.077], [2.286, 5.055, 6.863], [5.745, 5.231, 2.98], [4.459, 1.973, 5.1], [3.453, 7.025, 3.512], [5.473, 3.423, 0.936], [1.303, 6.667, 0.034], [5.29, 6.12, 1.841], [6.023, 4.463, 0.006], [1.627, 0.629, 2.898], [4.149, 1.168, 1.876], [3.848, 2.417, 6.262], [7.512, 4.525, 0.158], [6.154, 8.336, 2.619], [5.605, 5.99, 5.484], [1.405, 7.776, 7.344], [5.849, 3.906, 7.092], [5.7, 7.756, 3.887], [6.096, 2.21, 3.102], [7.799, 5.678, 6.366], [3.769, 5.51, 0.11], [7.867, 3.059, 8.309], [1.97, 6.737, 3.714], [5.232, 5.657, 0.349], [1.19, 6.894, 5.097], [8.231, 5.444, 7.743], [0.115, 5.315, 4.017], [6.887, 2.681, 7.17], [3.122, 6.387, 6.412], [6.191, 7.257, 1.594], [7.589, 2.747, 5.778], [0.053, 0.564, 0.152], [7.722, 4.087, 3.783], [1.389, 2.338, 6.787], [0.08, 2.816, 3.448], [1.257, 2.66, 4.406], [7.5, 7.239, 6.347], [0.913, 2.703, 8.082], [4.333, 3.567, 6.968], [2.199, 4.69, 2.262], [2.11, 7.076, 1.152], [0.518, 5.525, 5.426], [2.107, 7.505, 6.034], [7.674, 6.662, 1.416], [6.446, 4.819, 5.96], [7.49, 1.436, 5.013], [0.517, 2.801, 2.054], [2.242, 0.489, 7.927], [8.286, 6.759, 0.08], [7.456, 1.663, 3.547], [0.2, 0.572, 5.114], [2.95, 5.828, 1.462], [1.5, 1.081, 4.34]], "H": [[5.103, 2.558, 0.421], [5.332, 1.153, 6.916], [6.207, 8.287, 4.658], [0.507, 0.727, 6.16], [2.534, 3.727, 0.354], [4.598, 3.844, 1.378], [5.432, 8.032, 6.154], [6.625, 0.95, 5.428]]}}, "structure_relaxed_by_dft": {"cubic_cell_side_angstrom": 8.456, "positions_angstrom": {"C": [[5.523, 7.972, 0.48], [7.538, 0.389, 2.548], [0.753, 3.061, 5.748], [4.091, 5.722, 5.389], [2.615, 1.495, 6.685], [3.458, 4.443, 7.549], [7.9, 5.027, 1.542], [5.338, 1.124, 2.497], [1.461, 4.478, 5.756], [5.421, 2.954, 4.241], [1.307, 1.28, 0.36], [6.156, 1.428, 7.516], [4.127, 8.228, 1.211], [1.641, 1.711, 1.826], [3.736, 6.811, 7.753], [3.087, 7.917, 0.261], [0.939, 4.186, 1.6], [3.101, 2.224, 2.07], [1.643, 5.263, 3.518], [1.279, 5.228, 7.926], [1.471, 3.962, 0.271], [6.946, 4.407, 2.556], [8.34, 7.927, 7.578], [2.591, 0.529, 5.469], [6.282, 0.737, 0.189], [2.227, 4.269, 4.522], [4.279, 8.018, 4.122], [3.324, 3.525, 2.545], [6.181, 6.349, 4.032], [4.532, 4.093, 3.548], [5.937, 7.141, 6.467], [8.295, 7.59, 5.024], [3.669, 4.687, 4.596], [7.771, 6.678, 3.841], [3.973, 6.706, 2.184], [6.774, 3.728, 4.939], [3.922, 0.66, 4.876], [8.279, 7.455, 2.568], [6.493, 3.115, 1.943], [7.685, 2.474, 1.222], [5.274, 6.935, 7.865], [1.367, 7.612, 2.542], [7.482, 0.996, 1.072], [2.278, 5.044, 6.853], [5.728, 5.233, 2.97], [4.469, 1.973, 5.1], [3.437, 7.099, 3.532], [5.467, 3.426, 0.935], [1.274, 6.648, 0.019], [5.308, 6.117, 1.83], [6.021, 4.456, 0.0], [1.659, 0.614, 2.898], [4.108, 1.103, 1.959], [3.845, 2.432, 6.278], [7.511, 4.522, 0.151], [6.164, 8.34, 2.608], [5.602, 5.992, 5.471], [1.406, 7.766, 7.347], [5.849, 3.901, 7.081], [5.694, 7.759, 3.874], [6.105, 2.212, 3.101], [7.784, 5.68, 6.352], [3.759, 5.502, 0.11], [7.87, 3.06, 8.293], [1.959, 6.75, 3.714], [5.233, 5.654, 0.337], [1.184, 6.898, 5.098], [8.218, 5.447, 7.731], [0.114, 5.322, 4.005], [6.887, 2.683, 7.163], [3.109, 6.379, 6.408], [6.225, 7.238, 1.58], [7.604, 2.741, 5.774], [0.055, 0.56, 0.181], [7.725, 4.087, 3.774], [1.467, 2.418, 6.796], [0.084, 2.813, 3.442], [1.269, 2.654, 4.39], [7.492, 7.244, 6.335], [0.917, 2.707, 8.066], [4.343, 3.565, 6.976], [2.228, 4.706, 2.263], [2.073, 7.058, 1.136], [0.51, 5.529, 5.415], [2.114, 7.509, 6.034], [7.679, 6.654, 1.414], [6.452, 4.825, 5.949], [7.508, 1.43, 5.009], [0.524, 2.801, 2.049], [2.264, 0.484, 7.952], [8.268, 6.757, 0.064], [7.464, 1.654, 3.54], [0.222, 0.579, 5.105], [2.962, 5.857, 1.445], [1.523, 1.083, 4.336]], "H": [[5.077, 2.562, 0.43], [5.349, 1.145, 6.876], [6.199, 8.281, 4.653], [0.531, 0.682, 6.142], [2.525, 3.72, 0.363], [4.604, 3.861, 1.383], [5.413, 8.034, 6.154], [6.649, 0.942, 5.448]]}}, "run_times": ["melt and quenches on learned NEPs in LAMMPS, and an anneal on PET-MAD-S 1.6, 6 runs (103 to 110 atoms): 7,453 to 9,628 s each on 4 vCPUs (AMD EPYC).", "r²SCAN+rVV10 relaxation in VASP, 5 runs (103 to 110 atoms): 181 to 549 s each on 16 vCPUs (AMD EPYC, Intel Xeon).", "r²SCAN response to a field in VASP, with no result, 3 runs: 28 to 81 s each on 16 vCPUs (AMD EPYC, Intel Xeon).", "r²SCAN+rVV10 elastic constants in VASP, 5 runs (103 to 110 atoms): 610 to 928 s each on 16 vCPUs (AMD EPYC).", "HSE06 levels in VASP, 4 runs (103 to 110 atoms): 70 to 401 s each on 16 vCPUs (AMD EPYC, Intel Xeon).", "r²SCAN optical spectrum in VASP, 4 runs (103 to 110 atoms): 264 to 358 s each on 16 vCPUs (AMD EPYC, Intel Xeon).", "r²SCAN response to a field in VASP (110 atoms): 3,285 s on 16 vCPUs (AMD EPYC).", "r²SCAN+rVV10 force constants in VASP (110 atoms): 1,316 s on 16 vCPUs (AMD EPYC)."]}